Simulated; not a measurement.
{"formula": "La3YSc3Se8", "space_group": "R-3m", "property": "relaxed structure and formation energy", "method": {"name": "r²SCAN+rVV10", "program": "dft"}, "notes": ["A learned potential took the relaxation's first steps, and DFT finished it. No distortion of lower symmetry was looked for, except any that an order of spins or orbitals brings, so the crystal may be unstable against one.", "The hull is built from a list of measured and predicted phases of these elements, in the same method. Most of those were relaxed by a learned potential and then loosely by DFT, which in a few left the potential's cell as it was.", "In our tests the cohesive energies of 22 transition metals missed by 0.4 eV per atom on average, and a compound carries its elements' errors in proportion.", "The states at the Fermi level are averaged over about 0.1 eV.", "A label such as Se1 counts that element's sites, in the structure's order.", "Our list of phases has no other structure of this formula, so none was compared."], "values": {"formation_energy_eV_per_atom": -2.096, "energy_above_hull_meV_per_atom": 31, "cohesive_energy_eV_per_atom": 5.51, "band_gap_eV": 0.0, "states_at_fermi_level_per_eV_per_atom": 0.43, "unenhanced_sommerfeld_coefficient_mJ_per_K2_per_mol_of_atoms": 1.01, "density_g_per_cm3": 5.59, "volume_Å3_per_atom": 25.2, "magnetic_order": "none", "dimensions_of_bonding": 3, "is_polar": false, "nearest_neighbours_Å": {"Sc–Se": 2.74, "Y–Se": 2.88, "La–Se": 3.01}, "neighbours": {"La": "6 Se at 3.01 Å and 4 La at 4.01 Å [LaSe₆ octahedron, angles 84 to 96°]", "Y": "6 Se at 2.88 Å [YSe₆ octahedron, angles 86 to 94°]", "Sc": "6 Se at 2.74 Å [ScSe₆ octahedron, angles 86 to 94°]", "Se1": "3 Sc at 2.74 Å and 3 La at 3.01 Å", "Se2": "2 Sc at 2.74 Å, 1 Y at 2.88 Å and 2 La at 3.01 Å"}, "lowest_mixture_of_other_formulas": [{"formula": "Sc5Se6", "space_group": "C2/m", "share_of_atoms": 0.44, "formation_energy_eV_per_atom": -1.963, "structure_is_from": "Alexandria"}, {"formula": "LaSe", "space_group": "Fm-3m", "share_of_atoms": 0.356, "formation_energy_eV_per_atom": -2.274, "structure_is_from": "the Materials Project"}, {"formula": "LaY2Se4", "space_group": "Cmcm", "share_of_atoms": 0.156, "formation_energy_eV_per_atom": -2.24, "structure_is_from": "Alexandria"}, {"formula": "Y5Se6", "space_group": "C2/m", "share_of_atoms": 0.049, "formation_energy_eV_per_atom": -2.163, "structure_is_from": "Alexandria"}], "energy_above_that_mixture_meV_per_atom": 31}, "structure": {"cell": {"a": 8.011, "c": 20.403}, "sites": [["La", "9d", 0.5, 0, 0.5], ["Y", "3a", 0, 0, 0], ["Sc", "9e", 0.5, 0, 0], ["Se", "6c", 0, 0, 0.2611], ["Se", "18h", 0.1585, 0.8415, 0.5905]], "relaxed_in": "r²SCAN+rVV10", "before_relaxation": {"source": "a calculated one from the Alexandria database", "space_group": "R-3m", "cell": {"a": 8.058, "c": 20.487}, "sites": [["La", "9d", 0.5, 0, 0.5], ["Y", "3a", 0, 0, 0], ["Sc", "9e", 0.5, 0, 0], ["Se", "6c", 0, 0, 0.2608], ["Se", "18h", 0.1583, 0.8417, 0.5901]]}}, "notes_on_the_results": {"notes": ["Through its 6 Se, La shares edges with 4 La, 2 Y and 4 Sc, and corners with 6 Sc. Through its 6 Se, Y shares edges with 6 La and 6 Sc. Through its 6 Se, Sc shares edges with 4 La, 2 Y and 4 Sc, and corners with 6 La.", "The formation energy is relative to double hcp La, hcp Y (ferromagnetic in r²SCAN+rVV10, unlike the real metal; the moments lower that metal by about 40 meV per Y atom), hcp Sc (ferromagnetic in r²SCAN+rVV10, unlike the real metal; the moments lower that metal by about 40 meV per Sc atom) and trigonal Se.", "No lower state came from starting with parallel or opposed spins."], "on_the_method": {"known_error": "On compounds with a large volume per atom in our tests, it missed measured formation enthalpies by 0.06 eV per atom and volumes by 1.7% on average. Its competing phases and elements may have used any of our builds. Put on one zero, their energies agreed within 0.13 meV per atom in nine of ten, but about one magnetic run in fifty ended in another state."}}, "run_times": {"relaxation_and_ground_state": ["The learned potential PET-MAD, first guess at the structure, which DFT may not use (15 atoms): 12 s on 4 vCPUs (AMD EPYC).", "r²SCAN+rVV10 single point, 3 runs (15 atoms): from 13 s (108 k-points, light settings) to 27 s (3×3×3 k-mesh, spin-polarised) on 4 vCPUs (AMD EPYC), summing to 56 s.", "r²SCAN+rVV10 single point, 8 runs: from 9 s (15 atoms, 108 k-points, spin-polarised, light settings) to 50 s (30 atoms, 54 k-points, spin-polarised, light settings) on 16 vCPUs (AMD EPYC), summing to 2.4 min.", "r²SCAN+rVV10 relaxation (15 atoms, 5×5×5 k-mesh, 5 steps): 16 s on 16 vCPUs (AMD EPYC).", "r²SCAN+rVV10 single point with band energies (15 atoms, 5×5×5 k-mesh, bands at 65 k-points): 18 s on 16 vCPUs (AMD EPYC).", "Together these used 52 vCPU-minutes."]}}